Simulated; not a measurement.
{"formula": "Ta2VSe4S2", "space_group": "R3m", "property": "magnetic moments under pressure", "method": {"name": "r²SCAN+rVV10, from cells of slightly less and more volume with the shape and atoms relaxed, at 0 K", "program": "dft", "known_error": "In our tests of r²SCAN on three strongly magnetic metals, the net moment's fall with pressure was within 12% of the measured one in two of them, but three times too small in YFe₂, and in 29 crystals whose d ln m/d ln V was 1 or more, another meta-GGA found no magnetic order in half, and typically differed by a factor of two in the rest."}, "notes": ["Its molecules, chains or layers are only weakly bound to one another, so the modulus, and any slope per GPa, is rough.", "The values leave out spin–orbit coupling.", "The remaining notes are on the crystal's structure and ground state.", "Without a U, r²SCAN+rVV10 can turn an insulating sulfide or selenide with moments into a metal, as r²SCAN did GaV₄S₈ in our tests, though most such metals had no gap in HSE06 either.", "r²SCAN+rVV10 can give a metal moments that are too large, or that the real one lacks, and can choose the wrong order."], "caution": "The crystal's structure or ground state is in some doubt; see the notes after the results.", "structure": {"cell": {"a": 3.381, "c": 56.803}, "sites": [["Ta", "3a", 0, 0, 0], ["Ta", "3a", 0, 0, 0.4492], ["V", "3a", 0, 0, 0.224], ["Se", "3a", 0, 0, 0.086], ["Se", "3a", 0, 0, 0.1455], ["Se", "3a", 0, 0, 0.3036], ["Se", "3a", 0, 0, 0.3631], ["S", "3a", 0, 0, 0.8654], ["S", "3a", 0, 0, 0.9158]], "relaxed_in": "r²SCAN+rVV10", "starting_structure": "a calculated one from the Alexandria database"}, "values": {"log_moment_slope_with_log_volume": 0.74, "hydrostatic_bulk_modulus_GPa": 38.5}, "ground_state": {"method": "r²SCAN+rVV10", "program": "dft", "energy_above_hull_meV_per_atom": 99, "magnetic_order": "ferromagnetic", "kind_of_order_is_decided_in_this_method": false}, "notes_on_the_results": {"notes": ["With 2% less and more volume (steps of 0.02 in ln V), and the shape and atoms relaxed, in the same magnetic order, the pressure changes by +0.86 and −0.68 GPa, which is a bulk modulus of 38.5 GPa. Each 1% of volume changes a by 0.15% and c by 0.71%.", "The integral of the spin density's size, which is 0.36 μB per atom, changes by −1.48% when squeezed and by +1.50% when stretched, so d ln m/d ln V is 0.74. The net moment changes by −0.027 and +0.028 μB per formula unit.", "The remaining notes are on the crystal's structure and ground state.", "The crystal's relaxation moved far from the starting structure.", "The crystal's relaxation began in space group P3m1 with 9 atoms in the primitive cell, and didn't keep that symmetry.", "The magnetic order is undecided, since the lowest states are too close to rank with confidence."]}, "run_times": {"this_property": ["r²SCAN+rVV10 relaxation in a fixed cell, 9 runs (9 atoms, 480 k-points, spin-polarised): from 41 s (3 steps) to 5.5 min (5 steps) on 16 vCPUs, summing to 17 min."]}}